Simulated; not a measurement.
{"formula": "Li2C2O4", "space_group": "P2_1/c", "property": "elastic stiffness", "method": {"name": "r²SCAN, from the stresses under strains of about 1% with the atoms relaxed, at 0 K", "program": "dft", "known_error": "In our tests of r²SCAN on semiconductors and insulators without moments, the bulk modulus was typically 6% from the measured one (167 crystals), and the shear modulus 4%, mostly too high (57)."}, "notes": ["The constants are the independent ones, in Voigt's notation, with x along a and y in the plane of a and b.", "The first three moduli are a polycrystal's, as Hill's means of Reuss's and Voigt's bounds, and they give the sound speeds and the Debye temperature. The hydrostatic bulk modulus is a single crystal's, in the limit of zero pressure. The minimum conductivity is Cahill's estimate of what vibrations alone would carry in the same solid fully disordered, at high temperature, and isn't the crystal's.", "An elastically stable crystal can still have unstable vibrations.", "The remaining notes are on the crystal's structure and ground state.", "The gap in r²SCAN is typically 20 to 30% too narrow, by our tests."], "caution": "Some of these results are doubtful; see the notes after them.", "values": {"bulk_modulus_GPa": 28.8, "shear_modulus_GPa": 22.0, "young_modulus_GPa": 52.6, "poisson_ratio": 0.2, "elastically_stable": true, "elastic_constants_GPa": {"C11": 17.9, "C12": 24.1, "C13": 10.9, "C22": 94.8, "C23": 21.9, "C33": 153, "C44": 14.9, "C55": 27.9, "C66": 33.7, "C15": 3.3, "C25": -0.1, "C35": 37.2, "C46": 0.4}, "density_g_per_cm3": 2.2, "hydrostatic_bulk_modulus_GPa": 15.5, "bulk_modulus_bounds_GPa": [15.5, 42.1], "shear_modulus_bounds_GPa": [14.8, 29.2], "universal_anisotropy_index": 6.6, "bulk_over_shear_modulus": 1.31, "young_moduli_along_x_y_z_GPa": [11.4, 59.9, 98.0], "linear_compressibilities_along_x_y_z_per_TPa": [65.0, -7.66, 7.23], "longitudinal_sound_speed_km_per_s": 5.14, "transverse_sound_speed_km_per_s": 3.16, "mean_sound_speed_km_per_s": 3.49, "debye_temperature_K": 489, "minimum_lattice_thermal_conductivity_W_per_m_K": 1.4}, "structure": {"cell": {"a": 3.327, "b": 5.145, "c": 9.304, "beta": 104.84}, "sites": [["Li", "4e", 0.1396, 0.0226, 0.2097], ["C", "4e", 0.4037, 0.1343, 0.5096], ["O", "4e", 0.1514, 0.2252, 0.3976], ["O", "4e", 0.5126, 0.2354, 0.6368]], "relaxed_in": "r²SCAN", "starting_structure": "a calculated one from the Materials Project"}, "ground_state": {"method": "r²SCAN", "program": "dft", "energy_above_hull_meV_per_atom": 59, "magnetic_order": "none"}, "notes_on_the_results": {"notes": ["The crystal is so anisotropic that its polycrystal's moduli are only a rough guide."]}, "run_times": {"this_property": ["r²SCAN relaxation in a fixed cell for the elastic constants, 9 runs (16 atoms, 112 k-points): from 7 s (4 steps) to 15 s (6 steps) on 16 vCPUs (AMD EPYC), summing to 94 s."]}}